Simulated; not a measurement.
{"series": "Reductive elimination of H–OEt from MH3(OEt), in the gas", "what_changes": "the central atom, M", "about": "These values are gathered from the members' own records, and the series may have further members that aren't given here. A pair of members is compared in the methods that have both. The methods disagree on it if two put it in opposite orders, each by more than any stated margin, and it's otherwise too close to tell if one is within that margin. Signs are counted likewise. A percentage is null where the mean size is within the margin. Agreement between methods doesn't show that they're right.", "quantities": [{"quantity": "the reaction's enthalpy at 298 K, in kJ/mol", "methods_and_checks": ["Single points, in Gaussian bases, on PBE0-D3(BJ) structures, with shared vibrational and spin–orbit terms. CCSD(T) is in a triple-zeta basis, with MP2's correction to quadruple zeta. A member may never have been made. The check that follows covers only the members that are marked as within it. On 16 measured enthalpies of reductive elimination (of H2, CH4, SiH4 or a halogen, mostly from groups 13 and 14), ωB97M-V is off by a mean of 11 kJ/mol (3.7%), and passes the marks that were set beforehand."], "members": [{"member": "SiH3(OEt)", "ωB97M-V": 309.7, "PBE0-D3(BJ)": 317.7, "r²SCAN-D4": 332.3, "ωB97M(2)": 315.6, "CCSD(T)": 313.6}, {"member": "GeH3(OEt)", "ωB97M-V": 164.0, "PBE0-D3(BJ)": 174.2, "r²SCAN-D4": 187.8, "ωB97M(2)": 177.8, "CCSD(T)": 171.5}, {"member": "SnH3(OEt)", "ωB97M-V": 92.4, "PBE0-D3(BJ)": 92.9, "r²SCAN-D4": 104.9, "ωB97M(2)": 98.3, "CCSD(T)": 89.9}], "agreement": {"margin": 4.0, "all methods": {"on_each_member's_sign": {"agree": 3, "disagree": 0}, "on_each_pair's_order": {"agree": 3, "disagree": 0}}, "PBE0-D3(BJ) against ωB97M-V": {"on_each_member's_sign": {"agree": 3, "disagree": 0}, "on_each_pair's_order": {"agree": 3, "disagree": 0}, "mean_difference": 6.23, "mean_absolute_difference_as_percent_of_the_mean_size": 3.3, "mean_absolute_difference_in_changes_between_members_as_percent_of_their_mean_size": 4.5}, "r²SCAN-D4 against ωB97M-V": {"on_each_member's_sign": {"agree": 3, "disagree": 0}, "on_each_pair's_order": {"agree": 3, "disagree": 0}, "mean_difference": 19.6, "mean_absolute_difference_as_percent_of_the_mean_size": 10.4, "mean_absolute_difference_in_changes_between_members_as_percent_of_their_mean_size": 5.2}, "ωB97M(2) against ωB97M-V": {"on_each_member's_sign": {"agree": 3, "disagree": 0}, "on_each_pair's_order": {"agree": 3, "disagree": 0}, "mean_difference": 8.53, "mean_absolute_difference_as_percent_of_the_mean_size": 4.5, "mean_absolute_difference_in_changes_between_members_as_percent_of_their_mean_size": 3.6}, "CCSD(T) against ωB97M-V": {"on_each_member's_sign": {"agree": 3, "disagree": 0}, "on_each_pair's_order": {"agree": 3, "disagree": 0}, "mean_difference": 2.97, "mean_absolute_difference_as_percent_of_the_mean_size": 2.5, "mean_absolute_difference_in_changes_between_members_as_percent_of_their_mean_size": 4.6}}}, {"quantity": "the saddle point's enthalpy over the separate reactants at 298 K, in kJ/mol", "methods_and_checks": ["Single points, in Gaussian bases, on PBE0-D3(BJ) structures, with shared vibrational and spin–orbit terms. CCSD(T) is in a triple-zeta basis, with MP2's correction to quadruple zeta. A member may never have been made. The check that follows covers only the members that are marked as within it. A check on 9 measured activation energies (of β-hydride elimination from alkyls of B, Al and Ga, and of the decay of SiH4, Si2H6 and GeH4) missed its marks, as only 5 gave a saddle in PBE0. With ωB97M-V added for such saddles, 9 of the same cases give one, and ωB97M-V is off by a mean of 10 kJ/mol (6.3%), and most on Si2H6, whose saddle lies under its products. Its changes between like molecules are 83% off, and too few are clear for a verdict."], "members": [{"member": "SiH3(OEt)", "ωB97M-V": 315.1, "PBE0-D3(BJ)": 303.2, "r²SCAN-D4": 299.6, "ωB97M(2)": 320.0, "CCSD(T)": 319.4}, {"member": "GeH3(OEt)", "ωB97M-V": 233.5, "PBE0-D3(BJ)": 223.4, "r²SCAN-D4": 214.1, "ωB97M(2)": 237.1, "CCSD(T)": 232.7}, {"member": "SnH3(OEt)", "ωB97M-V": 198.7, "PBE0-D3(BJ)": 183.9, "r²SCAN-D4": 173.9, "ωB97M(2)": 198.0, "CCSD(T)": 191.3}], "agreement": {"margin": 4.0, "all methods": {"on_each_member's_sign": {"agree": 3, "disagree": 0}, "on_each_pair's_order": {"agree": 3, "disagree": 0}}, "PBE0-D3(BJ) against ωB97M-V": {"on_each_member's_sign": {"agree": 3, "disagree": 0}, "on_each_pair's_order": {"agree": 3, "disagree": 0}, "mean_difference": -12.3, "mean_absolute_difference_as_percent_of_the_mean_size": 4.9, "mean_absolute_difference_in_changes_between_members_as_percent_of_their_mean_size": 4.0}, "r²SCAN-D4 against ωB97M-V": {"on_each_member's_sign": {"agree": 3, "disagree": 0}, "on_each_pair's_order": {"agree": 3, "disagree": 0}, "mean_difference": -19.9, "mean_absolute_difference_as_percent_of_the_mean_size": 8.0, "mean_absolute_difference_in_changes_between_members_as_percent_of_their_mean_size": 8.0}, "ωB97M(2) against ωB97M-V": {"on_each_member's_sign": {"agree": 3, "disagree": 0}, "on_each_pair's_order": {"agree": 3, "disagree": 0}, "mean_difference": 2.6, "mean_absolute_difference_as_percent_of_the_mean_size": 1.2, "mean_absolute_difference_in_changes_between_members_as_percent_of_their_mean_size": 4.8}, "CCSD(T) against ωB97M-V": {"on_each_member's_sign": {"agree": 3, "disagree": 0}, "on_each_pair's_order": {"agree": 3, "disagree": 0}, "mean_difference": -1.3, "mean_absolute_difference_as_percent_of_the_mean_size": 1.7, "mean_absolute_difference_in_changes_between_members_as_percent_of_their_mean_size": 10.1}}}]}